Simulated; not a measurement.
{"formula": "BaLaGaS4", "space_group": "P2_1/m", "property": "Seebeck coefficient against doping and temperature", "of": {"carriers": "electrons"}, "method": {"name": "Boltzmann equation at a constant relaxation time, on HSE06's bands with spin–orbit coupling, as our own script fitted them to its levels and r²SCAN's", "program": "The DFT code and BoltzTraP2 26.3.1", "known_error": "In our only tests with gaps over 1 eV in r²SCAN, on three oxides and TiCoSb, whose gaps reach 2.2 eV, it fell short of all 14 measured coefficients, typically by a third."}, "notes": ["BoltzTraP2 interpolated the bands from 418 k-points that symmetry leaves distinct, and misses further points near the edges by about 1 meV.", "Each mass is that of one parabolic band with as many electrons and the same conductivity or Seebeck coefficient.", "The values without an axis are for grains of all orientations side by side. In so low a symmetry the axes are the conductivity's principal ones, which are found anew at each doping and temperature.", "While one sign of carrier conducts, the coefficient depends on how the relaxation time changes with energy, and not on its length. The second set of values has scattering in proportion to the density of states, which in doped crystals missed measurements by more, nearly always falling short, and sometimes had the wrong sign.", "The highest power factor is sought among the dopings of 10¹⁷ to 10²¹ per cm³ that give the coefficient the carriers' own sign, and leave the Fermi level within 0.5 eV of the gap.", "Doping only moves the Fermi level in the static crystal's bands, which is crude at 10²¹ per cm³. Phonon drag and polarons are left out, and whether the crystal can be so doped or so heated isn't calculated.", "The remaining notes are on the crystal's structure and ground state.", "The gap in r²SCAN+rVV10 is typically 20 to 30% too narrow, by our tests."], "caution": "Some of these results are doubtful; see the notes after them.", "values": {"net_doping_per_cm3": [1e+18, 1e+19, 1e+20, 1e+21], "seebeck_coefficient_microvolt_per_K": {"300 K": [-427, -234, -84, null], "600 K": [-520, -324, -145, null], "900 K": [-573, -376, -188, null]}, "seebeck_coefficient_with_scattering_by_density_of_states_microvolt_per_K": {"300 K": [-378, -189, -58, null], "600 K": [-470, -276, -107, null], "900 K": [-523, -326, -144, null]}, "seebeck_coefficient_by_axis_microvolt_per_K": {"best conducting": {"300 K": [-426, -234, -82, null], "600 K": [-518, -322, -143, null], "900 K": [-572, -374, -187, null]}, "second": {"300 K": [-423, -231, -82, null], "600 K": [-516, -320, -142, null], "900 K": [-569, -372, -184, null]}, "third": {"300 K": [-432, -240, -88, null], "600 K": [-527, -331, -150, null], "900 K": [-580, -383, -194, null]}}, "conductivity_over_relaxation_time_1e18_per_ohm_m_s": {"300 K": [0.047, 0.47, 4.5, null], "600 K": [0.045, 0.45, 4.4, null], "900 K": [0.044, 0.44, 4.3, null]}, "conductivity_over_relaxation_time_by_axis_1e18_per_ohm_m_s": {"best conducting": {"300 K": [0.059, 0.58, 5.5, null], "600 K": [0.056, 0.56, 5.4, null], "900 K": [0.054, 0.54, 5.3, null]}, "second": {"300 K": [0.048, 0.48, 4.4, null], "600 K": [0.045, 0.45, 4.3, null], "900 K": [0.043, 0.43, 4.2, null]}, "third": {"300 K": [0.034, 0.34, 3.4, null], "600 K": [0.034, 0.34, 3.5, null], "900 K": [0.034, 0.34, 3.4, null]}}, "fermi_level_above_the_conduction_band_bottom_eV": {"300 K": [-0.07, 0.0, 0.12, null], "600 K": [-0.19, -0.06, 0.1, null], "900 K": [-0.33, -0.14, 0.07, null]}, "conductivity_mass_in_electron_masses": {"300 K": [0.6, 0.6, 0.63, null], "600 K": [0.62, 0.63, 0.64, null], "900 K": [0.64, 0.64, 0.66, null]}, "seebeck_mass_in_electron_masses": {"300 K": [0.59, 0.6, 0.63, null], "600 K": [0.61, 0.62, 0.62, null], "900 K": [0.62, 0.62, 0.62, null]}, "highest_power_factor_over_relaxation_time_1e10_W_per_m_K2_s": {"300 K": 3.3, "600 K": 9.2, "900 K": 16}, "doping_at_that_power_factor_per_cm3": {"300 K": 5e+19, "600 K": 1e+20, "900 K": 2e+20}, "seebeck_coefficient_at_that_power_factor_microvolt_per_K": {"300 K": -119, "600 K": -137, "900 K": -141}, "gap_of_these_bands_eV": 2.48}, "structure": {"cell": {"a": 6.636, "b": 6.661, "c": 8.529, "beta": 108.08}, "sites": [["Ba", "2e", 0.2369, 0.25, 0.4342], ["La", "2e", 0.2712, 0.25, 0.9452], ["Ga", "2e", 0.723, 0.25, 0.8125], ["S", "2e", 0.9171, 0.25, 0.6379], ["S", "2e", 0.9212, 0.25, 0.0805], ["S", "4f", 0.4923, 0.5087, 0.7655]], "relaxed_in": "r²SCAN+rVV10", "starting_structure": "a calculated one from the Alexandria database"}, "ground_state": {"method": "r²SCAN+rVV10", "program": "dft", "energy_above_hull_meV_per_atom": 4, "magnetic_order": "none"}, "notes_on_the_results": {"notes": ["The bands are r²SCAN's, corrected by a fit to HSE06's own levels at 36 k-points. Near the edges the fit misses a point that is left out of it by about 5 meV, on average.", "The bands have a gap of 2.48 eV, against a gap of 2.02 eV in r²SCAN with spin–orbit coupling. HSE06 places f bands only roughly, so these results would be unreliable if the narrow f bands of La lay near a band edge, which this calculation doesn't tell.", "Within 0.3 eV of their bottom, the conduction bands have minima at the zone-boundary point k = (0.5, 0, 0) (one valley). Here k is in the reciprocal axes of the conventional cell. Valleys with a barrier of under 15 meV between them count as one.", "A null Seebeck coefficient at one doping is where the Fermi level would lie over 0.5 eV beyond the gap, which wasn't calculated."]}, "run_times": {"this_property": ["r²SCAN single point (14 atoms, 24 k-points): 10 s on 4 vCPUs (AMD EPYC).", "r²SCAN single point (14 atoms, 120 k-points): 11 s on 16 vCPUs (AMD EPYC).", "r²SCAN single point with band energies (14 atoms, 24 k-points, bands at 76 k-points): 10 s on 16 vCPUs (AMD EPYC).", "r²SCAN single point with band energies, 2 runs (14 atoms, 24 k-points): 12 s (bands at 20 k-points) and 13 s (bands at 21 k-points) on 4 vCPUs (AMD EPYC).", "r²SCAN+SOC single point with band energies, 9 runs (14 atoms, 24 k-points): from 10 s (bands at 6 k-points) to 44 s (bands at 85 k-points) on 16 vCPUs, summing to 4.4 min.", "Gaussian-process model of a hybrid's correction to the bands, 3 runs: 1 to 2 s each on 4 vCPUs (Intel Xeon), summing to 5 s.", "HSE06+SOC single point with band energies, 2 runs (14 atoms, 12 k-points, light settings): 1.9 min (bands at 12 k-points) and 2.4 min (bands at 18 k-points) on 16 vCPUs (AMD EPYC).", "BoltzTraP2, band interpolation and Boltzmann transport (14 atoms, 8 bands, 418 irreducible k-points): 5 s on 4 vCPUs (Intel Xeon).", "BoltzTraP2, band interpolation and search for valleys (14 atoms, 8 bands, 418 irreducible k-points): 2 s on 4 vCPUs (Intel Xeon).", "Together these used 2.5 vCPU-hours."]}}